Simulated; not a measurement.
{"formula": "Sr3Cu3Zn8", "space_group": "Immm", "property": "orbital make-up of the electronic states", "method": {"name": "r²SCAN, with Löwdin's projections of the states", "program": "our DFT code", "known_error": "In our tests on 61 crystals, our DFT code and VASP agreed within 0.05 eV on a centre and 1 point on a share nine times in ten, but another choice of orbitals often changes a share by 10 to 60% of itself, and typically moves a centre by 0.1 eV, or by 0.3 for an early metal's d and 0.7 for a metal's p."}, "notes": ["Our DFT code projects the states on free atoms' orbitals, made orthogonal by Löwdin's method, and our own script averages over energy, so counts and shares are approximate.", "A shell's centre is the mean energy of the middle 80% of its filled states, over all its element's atoms, and its marks are the means around their 10% and 90% points. Its count includes its share of the bonds, so a formally empty shell has one too.", "In our tests against measurement (in arXiv:1505.05245 and arXiv:2007.11150), r²SCAN put the d states of Zn and Cd 1.6 to 3.2 eV too high.", "Energies are from the Fermi level, and states are counted down to −12 eV, or −17 for Zn 3d. A shell may have gaps between its marks, so its centre is a mean and needn't be a level. Weight in a distant band can pull a mark far out, and the centre too.", "Densities of states are of both spins, and are converged to about 5%, except beside narrow peaks and in dips. Those at the Fermi level are averaged over about 0.1 eV, so beside a steep edge they take in its tail.", "The empty d shell of Sr is projected on for the shares, and not for the counts.", "The d shell of Sr is wide enough to take in part of the neighbours' states, so its weight at the Fermi level can be too high."], "caution": "Some of these results are doubtful; see the notes after them.", "values": {"filled_shells": {"Cu 3d": {"electrons_per_atom": 9.8, "centre_eV": -3.04, "lower_mark_eV": -3.6, "upper_mark_eV": -2.5}, "Zn 3d": {"electrons_per_atom": 10.0, "centre_eV": -7.42, "lower_mark_eV": -7.9, "upper_mark_eV": -7.0}}, "states_at_the_fermi_level_per_eV_per_atom": 0.41, "mean_states_per_eV_per_atom_in_ranges_from_the_fermi_level": {"−1.5 to 0 eV": 0.39, "−0.3 to 0 eV": 0.47, "0 to 0.3 eV": 0.41, "0 to 1.5 eV": 0.38}, "shares_at_the_fermi_level_percent": {"Sr 4d": 35, "Cu 3d": 4, "Zn 3d": 1, "the rest": 60}, "states_at_the_fermi_level_per_eV_per_atom_of_its_element": {"Sr 4d": 0.67, "Cu 3d": 0.074, "Zn 3d": 0.007}}, "structure": {"cell": {"a": 4.316, "b": 10.458, "c": 12.372}, "sites": [["Sr", "2a", 0, 0, 0], ["Sr", "4i", 0, 0, 0.3177], ["Cu", "2d", 0.5, 0, 0.5], ["Cu", "4h", 0, 0.2441, 0.5], ["Zn", "8l", 0, 0.2874, 0.1037], ["Zn", "8l", 0, 0.3127, 0.3101]], "relaxed_in": "r²SCAN", "starting_structure": "a calculated one from the Alexandria database"}, "ground_state": {"method": "r²SCAN", "program": "our DFT code", "energy_above_hull_meV_per_atom": 51, "magnetic_order": "none"}, "notes_on_the_results": {"notes": ["Within 1.5 eV of the Fermi level the density of states, per eV and atom and averaged over about 0.1 eV, is highest (0.49) at −0.50 eV. Within 1.5 eV of the Fermi level it is lowest (0.28) at −1.45 eV.", "The rest of the states lies in shells that aren't named, such as most elements' outer s, or in no orbital, as between the atoms. At the Fermi level it is so large that the named shells are a poor description. Most metals' empty p shells aren't projected on, so their neighbours' counts and shares take in part of that weight."]}, "run_times": {"this_property": ["Our DFT code, r²SCAN single point with density of states, 2 runs (14 atoms, 9×9×9 k-mesh, 17×17×17 k-mesh for the density of states): 3.6 to 4.2 min each on 16 vCPUs (Intel Xeon).", "Of these, the runs added for the analysis of the shells (methods run: r²SCAN) used 58 vCPU-minutes.", "Of these, the runs added for the analysis of the Fermi level (methods run: r²SCAN) used 67 vCPU-minutes.", "A calculation may also rest on runs that weren't added for it."]}}